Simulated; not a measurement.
{"material": "amorphous SiO₂/largely crystalline HfO₂ with an oxide layer of 75% Po and 25% La", "family": "dipole layers between amorphous silica and largely crystalline hafnia", "design": {"dopant": "La", "codopant": "Po", "share": 75}, "added_cations_1e14_per_cm2": {"La": 1.81, "Po": 5.44}, "method": "Learned potentials made this structure. NEP89 quenched the two films, and PET-MAD relaxed them, and then, with every mass set to 25 u, melted the middle of the stack at 5000 K, held it at 3200 K for 4.5 ps, cooled it to 1400 K in 9 ps and then to 100 K, and relaxed it. r²SCAN at 500 eV (PAW, Γ point, dipole correction) then relaxed it for up to 12 steps, towards 0.12 eV/Å. Atoms tagged 0 stayed where the potentials put them, and those tagged 2 moved as one body. The undoped stacks' and crystalline oxides' values were calculated beforehand in the DFT code, with the same PAW files. A threshold shift is the vacuum step of a blank, which is the same stack with a layer of HfO₂, less this stack's.", "check_against_measurements": "This method missed its check: for six elements, differences between mean shifts were 0.32 V off, where 0.25 was allowed and predicting no change gives 0.44. That supports a large change's direction, and not its size. The other quantities are unchecked. No measured shift was compared for Po.", "limits": "There is no silicon channel, gate metal or fixed charge, and the layer was put at the interface by hand. The potentials have no explicit long-range electrostatics. PET-MAD's energies favour large dipoles more than r²SCAN's do, so it probably exaggerates differences between layers. The slab's free faces can set its gap. The melt's height is fixed by an assumed volume for each oxide, which the added thickness mostly repeats.", "note": "This is one small glass. Its step scatters from glass to glass by 0.6 to 1.2 V, depending on the layer, so only the mean of many is a prediction. A state's shares are as the DFT code divides it among the atoms, and another division would give other shares.", "zero_of_the_shifts": "The blank only adds HfO₂ to HfO₂, which should shift nothing, yet its vacuum step lies 0.26 ± 0.05 V from that of the stack with no layer, for an unknown cause. So the zero of these shifts is unsure by about that much, and those from the blank were mostly more negative than the measured ones.", "threshold_shift_of_all_cells_V": {"mean": -0.697, "standard_error": 0.066, "cells": 127, "mean_from_the_stack_with_no_layer": -0.438}, "r2SCAN": {"vacuum_step_hafnia_less_silica_eV": -1.151, "slab_gap_eV": 2.751, "highest_filled_state_shares": {"O": 0.95, "Si": 0.0, "Hf": 0.05, "Po": 0.0, "La": 0.0}, "lowest_empty_state_shares": {"O": 0.45, "Si": 0.02, "Hf": 0.0, "Po": 0.5, "La": 0.02}, "threshold_shift_V": -0.529, "largest_force_left_eV_per_angstrom": 0.111, "dopants": {"La": {"effective_coordination_number": 5.95, "oxygen_bond_angstrom": 2.486, "share_of_its_oxygens_on_Si": 0.43, "share_of_its_oxygens_on_Hf": 0.5}, "Po": {"effective_coordination_number": 3.66, "oxygen_bond_angstrom": 2.095, "share_of_its_oxygens_on_Si": 0.68, "share_of_its_oxygens_on_Hf": 0.18}}, "Si_O_Si_bridges": 40, "oxygens_on_one_Si": 17, "O_O_bonds": 0}, "structure_from_the_learned_potentials": {"cell_angstrom": [10.5, 10.5, 30.0], "elements": "O O Si O O Si O Si Si O O O Si O O O O O O O O O O Si O O O O O Si Si O Si Si O O O O Si O O O O Si Si O Si Si Si O O Si Si O Si O O O Si O O O Si O Si O O Si O O O Si O O Hf O O O Hf O Hf O O O O O O Hf O O Hf O O O O O Hf O Hf O Hf O Hf O Hf Hf O Hf Hf Hf O Hf O O Hf O O Hf O Hf O Hf O O O O O O O O Hf Hf O Hf O O O O Hf O Hf O O O Po Po O O O O Po O Po La O O La O O O Po O O O O Po O", "tags": "10111001000001111011110001100110010111100010001010000010110100100001101012122121121112211211112112221122221222212121212211221221111211122221121211111111111111111111111", "positions_angstrom": [[3.119, 4.7, 13.229], [4.267, 9.809, 9.042], [2.6, 2.772, 10.69], [2.933, 0.748, 20.734], [1.767, 2.745, 12.112], [1.011, 0.326, 6.995], [6.202, 9.382, 7.122], [9.054, 9.493, 13.147], [4.406, 6.244, 7.463], [1.91, 1.123, 5.893], [3.037, 5.492, 7.854], [6.726, 3.792, 5.434], [10.164, 8.204, 6.882], [1.214, 6.74, 10.199], [7.707, 2.436, 11.993], [5.837, 8.651, 11.284], [0.814, 3.738, 14.372], [7.624, 4.59, 7.852], [2.211, 9.01, 10.473], [9.171, 5.419, 13.508], [5.586, 5.433, 12.109], [2.823, 1.206, 10.284], [8.337, 10.475, 8.112], [10.288, 6.881, 9.424], [7.386, 8.302, 9.161], [1.823, 3.699, 9.578], [6.859, 0.478, 10.351], [5.408, 3.419, 7.716], [9.9, 5.67, 8.418], [4.923, 8.872, 12.634], [2.876, 6.147, 16.963], [10.489, 1.35, 7.7], [3.357, 1.663, 6.42], [2.314, 7.613, 11.376], [8.288, 2.269, 6.78], [0.775, 0.183, 15.81], [3.367, 6.352, 11.182], [3.932, 3.662, 11.023], [7.143, 9.327, 10.579], [9.252, 4.658, 5.93], [2.946, 2.609, 7.701], [0.332, 9.541, 6.269], [5.135, 10.47, 12.929], [2.288, 4.052, 8.029], [7.985, 3.82, 6.462], [8.599, 2.178, 9.416], [7.345, 2.074, 10.447], [4.647, 9.438, 7.501], [2.777, 10.219, 9.579], [0.233, 6.815, 6.247], [1.908, 10.267, 8.219], [6.268, 4.406, 8.705], [8.918, 1.454, 8.019], [4.84, 5.424, 6.098], [4.037, 5.067, 11.895], [10.433, 8.205, 8.496], [3.352, 8.481, 12.54], [6.473, 3.404, 9.99], [7.622, 9.087, 7.775], [9.29, 6.641, 10.735], [4.16, 0.255, 6.648], [5.475, 5.844, 8.672], [2.181, 3.404, 13.58], [4.175, 7.852, 7.254], [10.364, 5.351, 6.885], [8.543, 8.26, 6.723], [1.026, 4.237, 7.028], [5.912, 5.463, 16.224], [1.184, 7.236, 12.628], [4.233, 2.712, 5.504], [9.885, 4.221, 16.993], [5.255, 3.833, 6.119], [5.62, 9.492, 18.884], [6.75, 0.731, 24.506], [6.779, 2.385, 20.39], [6.754, 4.231, 24.516], [1.499, 0.729, 24.506], [0.248, 4.144, 20.867], [2.795, 9.472, 24.137], [0.317, 2.349, 18.844], [6.8, 6.094, 20.359], [9.52, 2.479, 22.747], [5.567, 0.728, 20.897], [2.892, 1.982, 18.463], [8.297, 0.32, 13.836], [9.192, 7.731, 24.558], [6.798, 5.978, 22.554], [7.216, 2.323, 17.105], [6.027, 4.225, 20.839], [6.795, 9.481, 22.549], [1.862, 5.936, 20.406], [0.384, 0.705, 20.867], [4.368, 5.946, 16.438], [5.587, 7.81, 20.954], [6.8, 2.487, 22.552], [0.459, 5.975, 18.956], [9.776, 4.244, 19.051], [1.547, 5.975, 22.554], [2.797, 2.475, 24.14], [6.751, 7.732, 24.507], [7.01, 9.456, 20.374], [6.15, 0.698, 16.187], [8.047, 9.478, 24.132], [4.267, 9.474, 22.747], [0.133, 0.729, 23.032], [8.048, 2.477, 24.136], [8.327, 9.272, 18.682], [8.047, 5.978, 24.139], [2.796, 5.973, 24.142], [0.132, 7.728, 23.033], [3.94, 7.725, 24.564], [4.244, 0.655, 19.181], [3.945, 4.223, 24.566], [0.308, 9.425, 18.975], [5.381, 7.725, 23.036], [0.384, 7.72, 20.894], [4.27, 5.975, 22.753], [9.589, 0.557, 19.084], [1.499, 7.725, 24.509], [0.136, 4.228, 23.037], [8.159, 2.979, 19.044], [1.728, 9.47, 20.441], [9.192, 0.725, 24.557], [9.519, 9.479, 22.741], [9.566, 7.344, 17.099], [3.94, 0.72, 24.56], [1.55, 2.485, 22.553], [8.111, 7.772, 20.67], [2.78, 4.186, 20.397], [3.099, 9.486, 18.858], [4.359, 7.864, 19.292], [5.386, 4.227, 23.04], [2.997, 6.487, 18.548], [1.802, 2.446, 20.346], [5.853, 1.896, 18.634], [4.272, 2.478, 22.753], [1.546, 9.476, 22.55], [9.195, 4.226, 24.56], [5.381, 0.725, 23.034], [8.786, 1.045, 17.287], [9.611, 7.614, 19.242], [1.503, 4.228, 24.515], [8.469, 5.721, 19.35], [9.52, 5.978, 22.75], [0.043, 5.595, 12.053], [4.849, 1.155, 14.576], [8.12, 0.703, 20.462], [5.791, 6.56, 18.757], [2.925, 7.699, 20.746], [5.881, 4.922, 14.647], [1.657, 9.349, 14.659], [8.65, 8.35, 14.212], [8.954, 2.257, 13.631], [1.396, 2.387, 16.622], [6.416, 4.191, 17.061], [1.901, 4.855, 16.726], [7.74, 8.997, 16.329], [3.528, 10.283, 15.253], [7.759, 2.778, 15.084], [2.927, 2.353, 14.584], [0.066, 5.893, 15.951], [0.149, 9.856, 13.127], [1.951, 7.269, 16.167], [8.411, 9.274, 11.631], [5.58, 8.024, 13.857], [6.818, 6.342, 13.557], [6.894, 6.766, 15.959]]}, "structure_after_r2SCAN": {"cell_angstrom": [10.5, 10.5, 30.0], "elements": "O O Si O O Si O Si Si O O O Si O O O O O O O O O O Si O O O O O Si Si O Si Si O O O O Si O O O O Si Si O Si Si Si O O Si Si O Si O O O Si O O O Si O Si O O Si O O O Si O O Hf O O O Hf O Hf O O O O O O Hf O O Hf O O O O O Hf O Hf O Hf O Hf O Hf Hf O Hf Hf Hf O Hf O O Hf O O Hf O Hf O Hf O O O O O O O O Hf Hf O Hf O O O O Hf O Hf O O O Po Po O O O O Po O Po La O O La O O O Po O O O O Po O", "tags": "10111001000001111011110001100110010111100010001010000010110100100001101012122121121112211211112112221122221222212121212211221221111211122221121211111111111111111111111", "positions_angstrom": [[3.29, 4.865, 12.96], [4.267, 9.809, 9.042], [2.67, 2.793, 10.591], [2.653, 0.681, 20.344], [1.952, 2.783, 12.054], [1.011, 0.326, 6.995], [6.202, 9.382, 7.122], [9.018, 9.415, 12.999], [4.406, 6.244, 7.463], [1.91, 1.123, 5.893], [3.037, 5.492, 7.854], [6.726, 3.792, 5.434], [10.164, 8.204, 6.882], [1.226, 6.712, 10.147], [7.751, 2.356, 11.951], [5.763, 8.632, 11.192], [0.815, 4.225, 13.841], [7.624, 4.59, 7.852], [2.186, 9.036, 10.481], [9.032, 5.438, 13.407], [5.712, 5.532, 11.768], [2.863, 1.216, 10.239], [8.337, 10.475, 8.112], [10.288, 6.881, 9.424], [7.386, 8.302, 9.161], [1.779, 3.694, 9.555], [6.794, 0.477, 10.289], [5.408, 3.419, 7.716], [9.9, 5.67, 8.418], [4.865, 8.904, 12.542], [2.649, 6.191, 16.546], [10.489, 1.35, 7.7], [3.357, 1.663, 6.42], [2.299, 7.577, 11.292], [8.288, 2.269, 6.78], [0.554, 0.333, 15.464], [3.457, 6.458, 10.93], [4.002, 3.734, 10.768], [7.062, 9.323, 10.51], [9.252, 4.658, 5.93], [2.946, 2.609, 7.701], [0.332, 9.541, 6.269], [4.969, 10.526, 12.701], [2.288, 4.052, 8.029], [7.985, 3.82, 6.462], [8.599, 2.178, 9.416], [7.326, 2.046, 10.403], [4.647, 9.438, 7.501], [2.778, 10.218, 9.571], [0.233, 6.815, 6.247], [1.908, 10.267, 8.219], [6.268, 4.406, 8.705], [8.918, 1.454, 8.019], [4.84, 5.424, 6.098], [4.159, 5.17, 11.594], [10.433, 8.205, 8.496], [3.32, 8.396, 12.524], [6.489, 3.397, 9.984], [7.622, 9.087, 7.775], [9.28, 6.698, 10.714], [4.16, 0.255, 6.648], [5.475, 5.844, 8.672], [2.27, 3.69, 13.394], [4.175, 7.852, 7.254], [10.364, 5.351, 6.885], [8.543, 8.26, 6.723], [1.026, 4.237, 7.028], [5.692, 5.486, 15.884], [1.18, 7.124, 12.561], [4.233, 2.712, 5.504], [9.65, 4.177, 16.558], [5.255, 3.833, 6.119], [5.366, 9.448, 18.466], [6.471, 0.666, 24.094], [6.51, 2.33, 20.017], [6.474, 4.165, 24.104], [1.22, 0.664, 24.095], [-0.036, 4.084, 20.449], [2.515, 9.406, 23.726], [0.054, 2.305, 18.446], [6.525, 6.03, 19.953], [9.241, 2.413, 22.335], [5.296, 0.661, 20.492], [2.658, 1.963, 18.12], [8.178, 0.155, 13.783], [8.912, 7.665, 24.147], [6.519, 5.912, 22.143], [6.914, 2.333, 16.807], [5.754, 4.167, 20.425], [6.516, 9.415, 22.137], [1.594, 5.898, 19.996], [0.102, 0.652, 20.449], [4.148, 6.041, 15.986], [5.316, 7.751, 20.537], [6.52, 2.422, 22.141], [0.206, 5.916, 18.508], [9.518, 4.2, 18.638], [1.268, 5.91, 22.143], [2.518, 2.409, 23.728], [6.472, 7.666, 24.096], [6.741, 9.403, 19.987], [5.782, 0.763, 15.838], [7.767, 9.412, 23.721], [3.988, 9.408, 22.335], [-0.146, 0.663, 22.621], [7.768, 2.411, 23.725], [8.064, 9.233, 18.315], [7.768, 5.912, 23.728], [2.516, 5.907, 23.73], [-0.147, 7.662, 22.622], [3.661, 7.659, 24.153], [3.982, 0.591, 18.813], [3.666, 4.158, 24.155], [0.043, 9.381, 18.567], [5.102, 7.66, 22.625], [0.125, 7.646, 20.473], [3.99, 5.91, 22.342], [9.321, 0.51, 18.688], [1.22, 7.659, 24.098], [-0.143, 4.163, 22.625], [7.885, 2.942, 18.657], [1.457, 9.411, 20.036], [8.912, 0.66, 24.146], [9.239, 9.414, 22.329], [9.292, 7.352, 16.764], [3.66, 0.654, 24.148], [1.27, 2.419, 22.142], [7.833, 7.715, 20.273], [2.492, 4.142, 19.996], [2.83, 9.439, 18.448], [4.104, 7.82, 18.886], [5.107, 4.162, 22.629], [2.766, 6.435, 18.146], [1.52, 2.398, 19.987], [5.555, 1.869, 18.277], [3.993, 2.412, 22.341], [1.266, 9.41, 22.139], [8.916, 4.16, 24.149], [5.102, 0.66, 22.623], [8.446, 0.976, 16.895], [9.33, 7.56, 18.86], [1.223, 4.162, 24.103], [8.208, 5.658, 18.966], [9.24, 5.912, 22.339], [-0.012, 5.533, 11.995], [4.662, 1.315, 14.237], [7.845, 0.655, 20.055], [5.538, 6.518, 18.339], [2.664, 7.653, 20.338], [5.775, 4.961, 14.301], [1.503, 9.422, 14.455], [8.75, 8.223, 14.039], [8.808, 2.064, 13.629], [1.302, 2.441, 16.362], [6.082, 4.173, 16.722], [1.686, 4.902, 16.318], [7.476, 9.025, 15.998], [3.236, 10.539, 14.899], [7.403, 2.714, 14.765], [2.882, 2.747, 14.558], [-0.193, 5.927, 15.643], [0.066, 9.899, 12.884], [1.74, 7.363, 15.818], [8.334, 9.257, 11.53], [5.664, 8.192, 13.768], [6.812, 6.395, 13.349], [6.764, 6.726, 15.689]]}, "run_times": ["melt and quench of 2 cells with the learned potential PET-MAD, 64 runs (167 atoms): 2,121 to 5,614 s each on 4 vCPUs (AMD EPYC, Intel Xeon).", "r²SCAN relaxation, 128 runs (167 atoms): 525 to 2,650 s each on 16 vCPUs (AMD EPYC, Intel Xeon).", "HSE06 single point, 4 runs (167 atoms): 605 to 1,013 s each on 16 vCPUs (AMD EPYC)."]}